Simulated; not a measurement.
{"formula": "Ta3VSe6", "space_group": "P6_322", "property": "band gap", "method": {"name": "HSE06, without phonons or spin–orbit coupling", "program": "dft", "known_error": "In our tests HSE06 left no gap in two magnets that are measured to have one of about 1 eV or more."}, "notes": ["The calculation keeps the crystal's symmetry, so it could miss a gap that needs orbitals or charges to order, or atoms to pair.", "The remaining notes are on the crystal's structure and ground state.", "r²SCAN can give a metal moments that are too large, or that the real one lacks, and can choose the wrong order."], "caution": "The crystal's structure or ground state is in some doubt; see the notes after the results.", "structure": {"cell": {"a": 6.019, "c": 12.865}, "sites": [["Ta", "2a", 0, 0, 0], ["Ta", "4f", "1/3", "2/3", 0.0002], ["V", "2c", "1/3", "2/3", 0.25], ["Se", "12i", 0.0032, 0.3329, 0.8712]], "relaxed_in": "r²SCAN", "starting_structure": "a calculated one from the Materials Project"}, "values": {"band_gap_eV": 0.0}, "ground_state": {"method": "r²SCAN", "program": "dft", "energy_above_hull_meV_per_atom": 0, "band_gap_eV": 0.0, "band_gap_with_spin_orbit_eV": 0.0, "magnetic_order": "antiferromagnetic", "kind_of_order_is_decided_in_this_method": false}, "notes_on_the_results": {"notes": ["The bands touch, cross or nearly do, so any gap is under 0.05 eV.", "The band edges aren't followed once the gap has closed, so how far the bands overlap or have crossed is unknown.", "The remaining notes are on the crystal's structure and ground state.", "The magnetic order is undecided, since the lowest states are too close to rank with confidence.", "The ground state's bands, in r²SCAN, touch or overlap only slightly, and that functional can close a real gap.", "Spin–orbit coupling takes the ground state's density of states at the Fermi level from 0.14 to 0.17 per eV per atom."]}, "run_times": {"this_property": ["HSE06 single point with band energies, 2 runs (40 atoms, 6 k-points, bands at 11 k-points, spin-polarised): 4.7 to 9.6 min each on 32 vCPUs.", "PBEsol+U single point, 2 runs (40 atoms, 4 k-points, spin-polarised): 46 to 56 s each on 4 vCPUs (Intel Xeon).", "PBEsol+U search for the lowest filling of the orbitals (40 atoms, 4 k-points, spin-polarised, light settings): 10 min on 16 vCPUs (AMD EPYC).", "Together these used 11 vCPU-hours."]}}